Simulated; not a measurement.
{"formula": "Ba4PtAu2", "space_group": "C2/m", "property": "electric field gradients and quadrupole couplings", "method": {"name": "r²SCAN", "program": "dft", "known_error": "These runs use's own PAW data, which differ from the ground state's."}, "notes": ["The gradients are for atoms at rest. Vzz is the tensor's principal value of largest size. A coupling is the size of eQVzz/h, for the isotope's tabulated quadrupole moment Q (Stone, IAEA, INDC(NDS)-0833, 2021). A site's number counts its element's sites in the structure's order.", "Spin–orbit coupling is left out, which can move the gradients at and beside Pt and Au. In our tests it moved some heavy elements' by next to nothing, and Bi's in Bi₂Se₃ by over half.", "We haven't compared a gradient at Pt with measurement, so the known error doesn't cover it."], "caution": "Some of these results are doubtful; see the notes after them.", "values": {"sites": {"Ba1": {"Vzz_1e21_V_per_m2": -5.52, "asymmetry": 0.16, "isotope": "137Ba", "quadrupole_coupling_size_MHz": 31.5, "highest_NQR_line_MHz": 15.8}, "Ba2": {"Vzz_1e21_V_per_m2": 5.91, "asymmetry": 0.1, "isotope": "137Ba", "quadrupole_coupling_size_MHz": 33.7, "highest_NQR_line_MHz": 16.9}, "Pt": {"Vzz_1e21_V_per_m2": -5.07, "asymmetry": 0.61}, "Au": {"Vzz_1e21_V_per_m2": -0.96, "asymmetry": 0.05, "Vzz_axis": "towards a neighbouring Ba", "isotope": "197Au", "quadrupole_coupling_size_MHz": 12.7, "highest_NQR_line_MHz": 6.34}}}, "structure": {"cell": {"a": 17.134, "b": 4.66, "c": 8.025, "beta": 118.15}, "sites": [["Ba", "4i", 0.1237, 0, 0.4404], ["Ba", "4i", 0.379, 0, 0.0308], ["Pt", "2a", 0, 0, 0], ["Au", "4i", 0.2593, 0, 0.2596]], "relaxed_in": "r²SCAN", "starting_structure": "a calculated one from the Alexandria database"}, "ground_state": {"method": "r²SCAN", "program": "dft", "energy_above_hull_meV_per_atom": 50, "magnetic_order": "none"}, "notes_on_the_results": {"notes": ["At Au, a coarser mesh of k-points changes the gradient by 6%.", "By Löwdin's projections in the DFT code, Au's d orbitals hold 9.72 electrons, and dxy + dx²−y² − (dxz + dyz)/2 − dz² is 0.00, with z along the axis of Vzz. These counts move charge from anions to cations, so they compare only between sites with like neighbours, and to about 0.03 electron. A positive imbalance makes Vzz more positive, but uneven p orbitals, which aren't counted, often outweigh it.", "The gradient at Pt is what is left of large parts that cancel.", "The gradient at Au is less sure than the known error says. Those of linear gold(I) were 11 to 38% too small, and those of square-planar gold(III) up to 1.9 mm/s off, most of all where the measured one is near zero.", "At Ba1, Ba2 and Pt, a coarser mesh of k-points may change the gradient by up to a quarter, or by 0.04 × 10²¹ V/m² where it is small."]}, "run_times": {"this_property": ["r²SCAN single point with electric field gradients (7 atoms, 1,500 k-points): 48 s on 16 vCPUs (Intel Xeon).", "r²SCAN single point with electric field gradients on a coarser k-mesh as a check (7 atoms, 768 k-points): 85 s on 4 vCPUs (Intel Xeon).", "r²SCAN single point (7 atoms, 324 k-points): 19 s on 16 vCPUs (AMD EPYC).", "Together these used 24 vCPU-minutes."]}}